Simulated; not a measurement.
{"formula": "CaLaY4", "space_group": "C2/m", "property": "magnetic moments under pressure", "method": {"name": "r²SCAN, from cells of slightly less and more volume with the shape and atoms relaxed, at 0 K", "program": "dft", "known_error": "In our tests of r²SCAN on three strongly magnetic metals, the net moment's fall with pressure was within 12% of the measured one in two of them, but three times too small in YFe₂, and in 29 crystals whose d ln m/d ln V was 1 or more, another meta-GGA found no magnetic order in half, and typically differed by a factor of two in the rest."}, "notes": ["The remaining notes are on the crystal's structure and ground state.", "r²SCAN can give a metal moments that are too large, or that the real one lacks, and can choose the wrong order."], "values": {"log_moment_slope_with_log_volume": 0.75, "hydrostatic_bulk_modulus_GPa": 32.7}, "structure": {"cell": {"a": 18.013, "b": 3.696, "c": 6.418, "beta": 96.76}, "sites": [["Ca", "2a", 0, 0, 0], ["La", "2d", 0, 0.5, 0.5], ["Y", "4i", 0.1692, 0, 0.3932], ["Y", "4i", 0.3286, 0, 0.1114]], "relaxed_in": "r²SCAN", "starting_structure": "a calculated one from the Alexandria database"}, "ground_state": {"method": "r²SCAN", "program": "dft", "energy_above_hull_meV_per_atom": 48, "magnetic_order": "antiferromagnetic"}, "notes_on_the_results": {"notes": ["With 2% less and more volume (steps of 0.02 in ln V), and the shape and atoms relaxed, in the same magnetic order, the pressure changes by +0.67 and −0.63 GPa, which is a bulk modulus of 32.7 GPa. Each 1% of volume changes a by 0.34%, b by 0.32% and c by 0.34%, and the angles too.", "The integral of the spin density's size, which is 0.61 μB per atom, changes by −1.60% when squeezed and by +1.39% when stretched, so d ln m/d ln V is 0.75."]}, "run_times": {"this_property": ["r²SCAN relaxation in a fixed cell, 7 runs (6 atoms, 450 k-points, spin-polarised): from 56 s (1 step) to 1.8 min (3 steps) on 16 vCPUs, summing to 9.6 min."]}}